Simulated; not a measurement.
{"step": "SiH3Cl* → SiH2Cl* + H*", "face": "W(110)", "about": "Part of a network of reactions for the thermal atomic layer deposition of W on itself. The slab was cut from the crystal at rev-vdW-DF2's lattice (a = 3.172 Å), and is 6.7 Å thick, with its lowest 50% of atoms held. In rev-vdW-DF2's tests of this slab with Cl, CO and an adatom, a finer k-mesh than the energies' moved an energy of adsorption by up to 0.04 eV (2.1%), a wider cell (where the site was the same) by 0.010 eV (0.5%), and more held layers by 0.02 eV (0.8%), where the percentages are of those energies' mean size.", "method": "Plane-wave PAW DFT in our DFT code. rev-vdW-DF2 made the structures and vibrations, from starts that learned potentials proposed, and r²SCAN+rVV10, optB88-vdW and RPBE are single points on those structures. optB88-vdW is close kin to rev-vdW-DF2, so their agreement shows little, and RPBE has no dispersion, so it binds large fragments too weakly. A star marks what is adsorbed. Each fragment is alone in its cell on a clean face, where a film that grows is crowded and rough. Energies are electronic, with no zero-point energy unless they say so. The slab is W64, with its lowest 32 atoms held, in a cell of 1.14 nm² by 25 Å, with a dipole correction. Its k-mesh is 3×3 for structures and 3×3 for energies, which are extrapolated from a Gaussian smearing of 0.2 eV. Each energy had a search for lower electronic states. rev-vdW-DF2's also tested for a magnet, and the other methods have spin only where it found one. Wavenumbers are with the slab held still, so by the reduced mass the stretch of a bond to one of its atoms is too low, by up to about half where that atom is much the lighter. Reactants and products are each at their lowest found, and apart, from runs that aren't among those timed here. For a metal complex that any cycle doses, a whole silane, H2, O2, O3 and N2O, that is only among the forms in which it lands from the gas. Free molecules and solids were relaxed in rev-vdW-DF2 too, in cells and meshes of their own, and each method has one cutoff for them and the slab. Atoms count as bonded within 1.22 times the sum of their covalent radii plus 0.1 Å, and hollows of different stacking aren't told apart.", "search": "The learned potential PET-MAD began 18 scans and 40 guesses with the bonds half made, and refined the lowest, which it also tried at 24 other places. Another learned potential climbed from 32 copies of the lowest tops. DFT tried 2 of the lowest paths, and a lower one may exist. Moves between sites and conformers are taken to be faster than the step. One calculator jumped between all these structures, which is the likely cause of any warning on its trajectory's energy.", "known_errors": ["Against 15 barriers of small molecules on Ru, Rh, Ir and NiAl, derived from measurements (three are those of functionals that match molecular beams, one of them RPBE), the mean absolute error was 0.41 eV (46% of the mean size) in rev-vdW-DF2, 0.50 (55%) in r²SCAN+rVV10, 0.35 (39%) in optB88-vdW and 0.16 (18%) in RPBE. On average rev-vdW-DF2 put the 7 from the gas 0.56 eV (77%) too low, the 5 splittings on the surface 0.29 eV (31%) too low and the 3 recombinations 0.28 eV (22%) too high. In rev-vdW-DF2, 29 differences between them of over 0.2 eV (0.87 on average) were 58% off, and 86% had the right sign. So rev-vdW-DF2 missed our pass mark (0.2 eV and 25%, with differences under 50% off and 85% right in sign). RPBE met it. Trends between faces are barely tested. No measured case had a halogen, a precursor or a large ligand, or was on Mo or a silicide.", "A random 162 steps were searched again on PET-MAD alone, about three times as hard and from another seed. In rev-vdW-DF2 its top was over 0.1 eV lower (about 14% of a typical barrier) in 24, and that much higher in 11. Only 10 of the lower ones were converged saddles that lead to the products, and those were at most 0.5 eV lower.", "As a test of the program alone, VASP made r²SCAN+rVV10 single points on the same structures for 1099 steps of smaller fragments without spin. Its barriers differed from our DFT code's by a mean 0.004 eV (0.6% of their mean size), and by at most 0.03."], "outcome": "The top is a saddle that was converged on DFT's forces, with a negative curvature along its mode. DFT relaxations from its two sides gave the structures before and after it. Those could stop at 0.05 eV/Å, so either may be a shelf and no true minimum.", "top_above_the_reactants_eV": {"rev-vdW-DF2": 0.02, "r²SCAN+rVV10": 0.02, "optB88-vdW": 0.02, "RPBE": 0.02, "range": "0.00 eV, of values near zero (0.00 eV without RPBE)"}, "top_above_the_free_molecule_eV": {"rev-vdW-DF2": -2.72, "r²SCAN+rVV10": -3.2, "optB88-vdW": -2.49, "RPBE": -2.05, "range": "1.15 eV, 44% of their mean size (0.71 eV without RPBE)", "signs": "agree"}, "reaction_energy_eV": {"rev-vdW-DF2": -0.38, "r²SCAN+rVV10": -0.43, "optB88-vdW": -0.38, "RPBE": -0.4, "range": "0.05 eV, 13% of their mean size (0.05 eV without RPBE)", "signs": "agree"}, "rates": {"about": "By transition-state theory, at kT/h over the highest in free energy of the top and the two sides, with no tunnelling, diffusion or count of equivalent paths. Where two fragments meet, a constant is per site, and is to be multiplied by both coverages. The adsorbate's atoms vibrate harmonically on a rigid slab, with imaginary modes and those under 50 cm⁻¹ raised to that, which understates the entropy of what is loosely bound.", "°C": [200, 300, 400], "forward": {"rev-vdW-DF2_zero_point_change_to_the_top_eV": -0.03, "rev-vdW-DF2_prefactor_over_the_top_at_300_°C_per_s": "5.9e+12", "log10_rate_constant_per_s": {"rev-vdW-DF2": [12.9, 12.9, 12.9], "r²SCAN+rVV10": [12.8, 12.9, 12.9], "optB88-vdW": [12.9, 12.9, 12.9], "RPBE": [12.8, 12.9, 12.9], "range": [0.1, 0.0, 0.0], "range_without_RPBE": [0.1, 0.0, 0.0]}}, "backward": {"rev-vdW-DF2_zero_point_change_to_the_top_eV": -0.02, "rev-vdW-DF2_prefactor_over_the_top_at_300_°C_per_s": "6.9e+12", "log10_rate_constant_per_s": {"rev-vdW-DF2": [8.7, 9.4, 10.0], "r²SCAN+rVV10": [8.1, 9.0, 9.6], "optB88-vdW": [8.7, 9.5, 10.0], "RPBE": [8.5, 9.3, 9.8], "range": [0.6, 0.5, 0.4], "range_without_RPBE": [0.6, 0.5, 0.4]}}, "from_the_gas": {"about": "Of an ideal gas that is trapped at every collision, and then either leaves or takes this step, on 15 sites a nm².", "collisions_per_site_and_s_at_10_Pa": [9900.0, 9000.0, 8300.0], "log10_chance_per_collision": {"rev-vdW-DF2": [0.0, 0.0, 0.0], "r²SCAN+rVV10": [0.0, 0.0, 0.0], "optB88-vdW": [0.0, 0.0, 0.0], "RPBE": [0.0, 0.0, 0.0], "range": [0.0, 0.0, 0.0], "range_without_RPBE": [0.0, 0.0, 0.0]}}}, "in_rev-vdW-DF2": {"apart": {"SiH3Cl*": "Si to 3 W; H to 1 W (×3)", "H*": "H to 3 W", "SiH2Cl*": "Si to 3 W; H to 1 W (×2)"}, "along_the_path": {"before": {"eV_against_the_top_on_the_structures_mesh": -0.02, "parting_Si1–H2_Å": 1.74, "bonded": "Si to 3 W; H to 1 W (×3)"}, "top": {"eV_against_the_top_on_the_structures_mesh": 0.0, "parting_Si1–H2_Å": 1.92, "bonded": "Si to 3 W; H to 1 W (×3)"}, "after": {"eV_against_the_top_on_the_structures_mesh": -0.38, "parting_Si1–H2_Å": 3.24, "bonded": "Si to 3 W; H to 3 W; H to 1 W (×2)"}}, "at_the_top": {"bonds_to_the_slab_Å": {"Si1–W(s)": [2.48, 2.54, 2.61], "H2–W(s)": [1.8], "H3–W(s)": [1.84], "H4–W(s)": [1.86]}, "own_bonds_Å": {"Si1–H3": 1.71, "Si1–H4": 1.73, "Si1–Cl5": 2.06}, "bader_charge_e": -0.74, "bader_charges_e": {"Si1": 1.41, "H2": -0.37, "H3": -0.53, "H4": -0.52, "Cl5": -0.72}, "work_function_eV": {"clean": 5.02, "with_it": 5.09}, "d_band_centre_of_the_bonded_atoms_when_clean_eV": 0.0, "largest_move_of_a_slab_atom_Å": 0.1, "wavenumbers_cm-1": "346i 64 94 204 230 267 409 573 587 619 1011 1086 1482 1568 1666", "structure_Å": "Si1 0.00 0.00 1.88; H2 0.96 1.65 1.70; H3 -0.73 -1.55 1.87; H4 -1.44 0.95 1.91; Cl5 0.27 -0.05 3.93; W(s) -1.56 1.02 0.05; W(s) -0.57 -1.64 0.04; W(s) 1.31 1.02 0.05"}}, "doubts": ["Some of these results are doubtful; see the notes after them."], "notes_on_the_results": {"doubts": ["On PET-MAD the molecule broke as it landed in 28 of 40 tries, so it probably also has a faster way to split than this one."]}, "run_times": ["a search for a fragment's poses with the learned potential PET-MAD (69 atoms): 196 s on 16 vCPUs (AMD EPYC).", "a search for a step's saddles with the learned potential PET-MAD (69 atoms): 297 s on 16 vCPUs (AMD EPYC).", "rev-vdW-DF2 search for a saddle and its ends in our DFT code, with the learned potential PET-MAD choosing the steps (69 atoms): 771 s on 16 vCPUs (AMD EPYC).", "rev-vdW-DF2 relaxation of a slab in our DFT code (64 atoms): 78 s on 16 vCPUs (Intel Xeon).", "rev-vdW-DF2 single point on a slab in our DFT code, with a search for lower electronic states, 3 runs (64 to 69 atoms): 122 to 367 s each on 16 vCPUs (AMD EPYC, Intel Xeon).", "r²SCAN+rVV10 single point on a slab in our DFT code, with a search for lower electronic states, 2 runs (64 to 69 atoms): 151 to 231 s each on 16 vCPUs (AMD EPYC, Intel Xeon).", "optB88-vdW single point on a slab in our DFT code, with a search for lower electronic states, 2 runs (64 to 69 atoms): 45 to 68 s each on 16 vCPUs (AMD EPYC, Intel Xeon).", "RPBE single point on a slab in our DFT code, with a search for lower electronic states, 2 runs (64 to 69 atoms): 29 to 62 s each on 16 vCPUs (AMD EPYC).", "searches for saddles and their ends with a learned potential, and not DFT (69 atoms): 19 s on one shared H100.", "rev-vdW-DF2 force constants of an adsorbate by finite differences in our DFT code (69 atoms): 625 s on 16 vCPUs (AMD EPYC)."]}